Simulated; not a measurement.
{"formula": "Na2IrO3", "space_group": "C2/m", "property": "the optical frequencies, with the atoms that move in each", "method": {"name": "lattice dynamics at Γ, starting from the crystal as relaxed in PBE", "program": "our DFT code", "run_in": "PBE", "as_run": ["Our DFT code calculated the vibrations at Γ by perturbation theory in PBE, for the relaxed crystal, in its magnetic order."], "in_general": "The harmonic frequencies at the zone centre of the primitive cell are calculated in the ground state's own method and magnetic order, for a metal or an insulator. They leave out the longitudinal shift, anharmonicity and the rest of the zone, so they can't show that a crystal is stable. Against 15 or more crystals' measurements, r²SCAN's and HSE06's highest frequency was typically 2 or 3% off, more if soft. Our DFT code gives the force constants, or VASP the forces on displaced atoms, from which our own scripts take them. The scripts impose the crystal's symmetry and the acoustic sum rule, and find the modes.", "caveats": ["The ground state's runs didn't search the filling of the open d or f shell, so a state of lower energy, perhaps with a gap, may have been missed."]}, "notes": ["Our DFT code calculated the vibrations at Γ by perturbation theory in PBE, for the relaxed crystal, in its magnetic order."], "values": {"lowest_optical_vibration_at_Γ_in_cm⁻¹": 106, "highest_vibration_at_Γ_without_the_longitudinal_shift_in_cm⁻¹": 535}, "structure": {"cell": {"a": 5.533, "b": 9.564, "c": 5.641, "beta": 109.55}, "sites": [["Na", "2a", 0, 0, 0], ["Na", "2d", 0, 0.5, 0.5], ["Na", "4g", 0, 0.3393, 0], ["Ir", "4h", 0, 0.1669, 0.5], ["O", "4i", 0.2009, 0, 0.7058], ["O", "8j", 0.2457, 0.1854, 0.2972]], "relaxed_in": "PBE", "starting_structure": "a calculated one from the Materials Project"}, "notes_on_the_results": {"notes": ["Optical vibrations at Γ in cm⁻¹, each with the element that has the largest share of its kinetic energy: 106 (88% Na), 135 (88% Na), 139 (78% Na), 149 (64% Ir), 164 (68% Na), 186 (59% Ir), 190 (89% Na), 191 (87% Ir), 197 (87% Na), 221 (71% Na), 223 (51% Na), 232 (85% Na), 249 (96% Na), 250 (88% Na), 259 (88% Na), 341 (96% O), 344 (86% O), 346 (69% O), 374 (92% O), 378 (90% O), 382 (97% O), 390 (84% O), 396 (73% O), 418 (96% O), 422 (95% O), 431 (96% O), 448 (99% O), 449 (98% O), 457 (100% O), 466 (80% O), 485 (92% O), 488 (91% O), 535 (100% O).", "Each element's frequency in cm⁻¹, if one of its atoms moved in every primitive cell, all in step, with the other atoms held, as a root mean square over sites and directions: Na 218, Ir 198 and O 409. The root mean square of all the frequencies at Γ, with the three acoustic ones as zero, is 325 cm⁻¹."]}, "run_times": {"this_calculation": ["Our DFT code, PBE DFPT Γ-point phonons with their ground state (24 atoms, 324 k-points, spin-polarised): 1.9 h on 16 vCPUs (AMD EPYC)."]}}